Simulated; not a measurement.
{"formula": "FePS3", "space_group": "C2/m", "property": "band gap and magnetic moments under pressure", "method": {"name": "r²SCAN+rVV10, from cells of slightly less and more volume with the shape and atoms relaxed, at 0 K", "program": "dft", "known_error": "In our tests of r²SCAN on nine mostly stiff crystals without moments, the gap's dE/d ln V was on average 1.0 eV from the measured one and its dE/dP 7 meV per GPa, though a soft crystal's error per GPa can be many times that, and those tests say nothing of a magnet's slopes."}, "notes": ["Its molecules, chains or layers are only weakly bound to one another, so the modulus, and any slope per GPa, is rough.", "The remaining notes are on the crystal's structure and ground state.", "r²SCAN's large moments can open a gap in a chalcogenide or pnictide of Fe, Co or Ni that is really a metal, as FeSe is, though a real gap may also be over twice as wide.", "r²SCAN+rVV10 can choose the wrong magnetic order, or give one to a crystal that really has none."], "caution": "Some of these results are doubtful; see the notes after them.", "structure": {"cell": {"a": 5.864, "b": 10.302, "c": 6.697, "beta": 107.3}, "sites": [["Fe", "4g", 0, 0.1762, 0], ["P", "4i", 0.4467, 0, 0.829], ["S", "4i", 0.239, 0, 0.2395], ["S", "8j", 0.2476, 0.3336, 0.2481]], "relaxed_in": "r²SCAN+rVV10", "starting_structure": "a measured one from the Crystallography Open Database"}, "values": {"gap_slope_with_pressure_meV_per_GPa": -18.2, "gap_slope_with_log_volume_eV": 0.53, "least_direct_gap_slope_with_log_volume_eV": 0.47, "log_moment_slope_with_log_volume": 0.05, "hydrostatic_bulk_modulus_GPa": 29.2}, "measured": ["Measured: bulk modulus 61.1 GPa (low-pressure layered honeycomb phase, monoclinic, synchrotron powder XRD)."], "ground_state": {"method": "r²SCAN+rVV10", "program": "dft", "energy_above_hull_meV_per_atom": 6, "band_gap_eV": 0.59, "magnetic_order": "antiferromagnetic"}, "notes_on_the_results": {"notes": ["With 2% less and more volume (steps of 0.02 in ln V), and the shape and atoms relaxed, in the same magnetic order, the pressure changes by +0.65 and −0.52 GPa, which is a bulk modulus of 29.2 GPa. Each 1% of volume changes a by 0.15%, b by 0.13% and c by 0.67%, and the angles too.", "The r²SCAN+rVV10 gap changes by −12 meV when squeezed and by +10 meV when stretched, so dE/d ln V is 0.53 eV and dE/dP is −18.2 meV per GPa.", "The least direct gap changes by −10 meV when squeezed and by +9 meV when stretched, so its dE/d ln V is 0.47 eV and its dE/dP is −16.3 meV per GPa.", "The integral of the spin density's size, which is 0.78 μB per atom, changes by −0.11% when squeezed and by +0.10% when stretched, so d ln m/d ln V is 0.05.", "A slope of under 1 eV in the volume is within the method's error, so even its sign is unsure."]}, "run_times": {"this_property": ["r²SCAN+rVV10 relaxation in a fixed cell, 9 runs (20 atoms, 120 k-points, spin-polarised): from 19 s (1 step) to 52 s (5 steps) on 16 vCPUs (AMD EPYC), summing to 5.1 min.", "r²SCAN+rVV10 single point with band energies, 3 runs (20 atoms, 120 k-points, bands at 50 k-points, spin-polarised): 19 to 23 s each on 16 vCPUs (AMD EPYC), summing to 65 s.", "Together these used 99 vCPU-minutes."]}}